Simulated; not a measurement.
{"formula": "PbCuAs2O7", "space_group": "P2_1/c", "property": "relaxed structure and formation energy", "method": {"name": "r²SCAN", "program": "dft", "known_error": "On oxides and halides in our tests, it missed measured formation enthalpies by 0.07 eV per atom and volumes by 1% on average. Its competing phases and elements may have used any of our builds. Put on one zero, their energies agreed within 0.13 meV per atom in nine of ten, but about one magnetic run in fifty ended in another state."}, "notes": ["A learned potential took the relaxation's first steps, and DFT finished it. No distortion of lower symmetry was looked for, except any that an order of spins or orbitals brings, so the crystal may be unstable against one.", "The values with spin–orbit coupling rest on a further run, with no atom moved and the spins started along c. All the others leave it out. In our tests on four compounds of Pb, formation energies lay 0.12 eV per atom below measured enthalpies on average without the coupling, and 0.03 below with it.", "The hull is built from a list of measured and predicted phases of these elements, in the same method. Most of those were relaxed by a learned potential and then loosely by DFT, which in a few left the potential's cell as it was.", "In our tests the cohesive energies of 22 transition metals missed by 0.4 eV per atom on average, and a compound carries its elements' errors in proportion.", "Without spin–orbit coupling, which lowers free atoms of Tl, Pb, Bi and Po, the cohesive energy is too high.", "A label such as As1 counts that element's sites, in the structure's order.", "The formation energy is relative to fcc Pb, fcc Cu, black As (not its usual form) and O₂ molecules.", "Our list of phases has no other structure of this formula, so none was compared.", "r²SCAN binds monovalent Cu in oxides too weakly against divalent Cu and the metal, by about 0.1 eV for each Cu atom in our test against measurement. So it makes Cu₂O unstable against CuO and Cu, though the real one is stable.", "r²SCAN can choose the wrong magnetic order, or give one to a crystal that really has none."], "caution": "Some of these results are doubtful; see the notes after them.", "structure": {"cell": {"a": 5.604, "b": 8.4, "c": 14.003, "beta": 111.65}, "sites": [["Pb", "4e", 0.0176, 0.1831, 0.2256], ["Cu", "4e", 0.3233, 0.635, 0.6178], ["As", "4e", 0.3343, 0.1896, 0.0077], ["As", "4e", 0.4081, 0.0263, 0.6587], ["O", "4e", 0.0939, 0.1747, 0.8947], ["O", "4e", 0.1568, 0.0464, 0.6941], ["O", "4e", 0.281, 0.097, 0.1053], ["O", "4e", 0.3282, 0.6211, 0.7613], ["O", "4e", 0.3292, 0.1049, 0.536], ["O", "4e", 0.3636, 0.6502, 0.4854], ["O", "4e", 0.4986, 0.162, 0.3468]], "relaxed_in": "r²SCAN", "before_relaxation": {"source": "a calculated one from the Materials Project", "space_group": "P2_1/c", "cell": {"a": 5.704, "b": 8.51, "c": 14.195, "beta": 111.48}, "sites": [["Pb", "4e", 0.0213, 0.183, 0.2264], ["Cu", "4e", 0.3239, 0.6348, 0.6176], ["As", "4e", 0.3344, 0.1893, 0.0073], ["As", "4e", 0.4076, 0.0263, 0.6594], ["O", "4e", 0.0945, 0.1751, 0.8938], ["O", "4e", 0.1553, 0.0464, 0.6949], ["O", "4e", 0.2805, 0.0965, 0.1056], ["O", "4e", 0.326, 0.6204, 0.7606], ["O", "4e", 0.3277, 0.1037, 0.5356], ["O", "4e", 0.3615, 0.65, 0.485], ["O", "4e", 0.4971, 0.1633, 0.3459]]}}, "values": {"formation_energy_eV_per_atom": -1.29, "energy_above_hull_meV_per_atom": 0, "cohesive_energy_eV_per_atom": 4.23, "band_gap_eV": 1.77, "gap_is_direct": false, "least_direct_gap_eV": 1.83, "density_g_per_cm3": 5.77, "volume_Å3_per_atom": 13.92, "magnetic_order": "antiferromagnetic", "kind_of_order_is_decided_in_this_method": true, "net_moment_μB_per_formula_unit": 0.0, "formation_energy_with_spin_orbit_eV_per_atom": -1.256, "band_gap_with_spin_orbit_eV": 1.76, "dimensions_of_bonding": 3, "is_polar": false, "nearest_neighbours_Å": {"As–O": 1.66, "Cu–O": 1.95, "Pb–O": 2.49}, "neighbours": {"Pb": "8 O at 2.49 to 3.03 Å [1 more O at 3.39 Å]", "Cu": "5 O (4 at 1.95 to 2.00 and 1 at 2.30 Å)", "As1 and As2": "4 O at 1.66 to 1.77 Å [AsO₄ tetrahedron, angles 102 to 119°]", "O1": "1 As at 1.66 Å, 1 Cu at 2.30 Å and 1 Pb at 2.54 Å", "O2": "1 As at 1.66 Å and 2 Pb at 2.49 and 2.60 Å", "O3, O4 and O7": "1 As at 1.68 to 1.69 Å, 1 Cu at 1.95 to 2.00 Å (As–O–Cu 112 to 134°) and 1 Pb at 2.60 to 2.72 Å", "O5": "2 As at 1.74 and 1.77 Å (125° apart)", "O6": "1 As at 1.69 Å, 1 Cu at 1.95 Å (As–O–Cu 115°) and 1 Pb at 2.95 Å"}, "shortest_distances_of_other_pairs_Å": {"Pb–Cu": 3.73}, "lowest_mixture_of_other_formulas": [{"formula": "Pb2Cu7(AsO4)6", "space_group": "P-1", "share_of_atoms": 0.506, "formation_energy_eV_per_atom": -1.171, "structure_is_from": "the Materials Project"}, {"formula": "PbAs2O6", "space_group": "P-31m", "share_of_atoms": 0.409, "formation_energy_eV_per_atom": -1.393, "structure_is_from": "the Materials Project"}, {"formula": "Pb3(AsO4)2", "space_group": "P2_1/c", "share_of_atoms": 0.084, "formation_energy_eV_per_atom": -1.453, "structure_is_from": "the Materials Project"}], "energy_above_that_mixture_meV_per_atom": -5}, "notes_on_the_results": {"notes": ["Through its 8 O, Pb shares edges with 2 Pb, 2 Cu and 1 As, and corners with 2 Cu and 6 As. Through its 5 O, Cu shares edges with 2 Pb, and corners with 2 Pb and 5 As. Through its 4 O, As1 shares corners with 3 Pb, 3 Cu and 1 As (As–O–As 125°). Through its 4 O, As2 shares an edge with 1 Pb, and corners with 3 Pb, 2 Cu and 1 As (As–O–As 125°).", "The relaxed crystal is itself among the listed phases, one from the Materials Project, and the Materials Project or the COD lists a sample in its space group.", "The band gap is indirect, from a point near k = (0.44, 0.5, −0.3) to Γ. The least direct gap lies at the zone-boundary point k = (0.5, 0, 0). Here k is in the reciprocal axes of the conventional cell.", "Without a U, the gap in r²SCAN of a compound with moments on an open d shell can be several times too narrow."]}, "run_times": {"relaxation_and_ground_state": ["The learned potential PET-MAD, first guess at the structure, which DFT may not use (44 atoms): 18 s on 4 vCPUs (AMD EPYC).", "r²SCAN single point, 19 runs (spin-polarised): from 11 s (44 atoms, 16 k-points, light settings) to 79 s (44 atoms, 60 k-points) on 16 vCPUs (AMD EPYC), summing to 8.2 min.", "r²SCAN single point (44 atoms, 16 k-points, light settings): 23 s on 4 vCPUs (AMD EPYC).", "r²SCAN relaxation (44 atoms, 16 k-points, spin-polarised, 8 steps): 46 s on 16 vCPUs (AMD EPYC).", "r²SCAN single point with band energies, 4 runs (44 atoms, spin-polarised): from 29 s (12 k-points, bands at 14 k-points) to 1.8 min (60 k-points, bands at 54 k-points) on 16 vCPUs (AMD EPYC), summing to 5.2 min.", "r²SCAN+SOC single point with band energies (44 atoms, 12 k-points, bands at 14 k-points): 58 s on 16 vCPUs (AMD EPYC).", "Together these used 4.1 vCPU-hours."]}}